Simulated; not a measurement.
{"formula": "Cs5ThSe4", "space_group": "C2/m", "property": "relaxed structure and formation energy", "method": {"name": "r²SCAN+rVV10", "program": "our DFT code"}, "notes": ["The values with spin–orbit coupling rest on a further run, with no atom moved and the spins started along c. All the others leave it out. In our tests on ThN and ThTe, the coupling raised the formation energy by 0.01 eV per atom in our DFT code, but by 0.06 and 0.03 in VASP.", "The hull is built from a list of measured and predicted phases of these elements, in the same method. Most of those were relaxed by a learned potential and then loosely by DFT, which in a few left the potential's cell as it was.", "In our tests the cohesive energies of Th to Cm missed by up to 1 eV per atom.", "The states at the Fermi level are averaged over about 0.1 eV.", "A label such as Cs1 counts that element's sites, in the structure's order.", "The formation energy is relative to bcc Cs, fcc Th and trigonal Se.", "Our list of phases has no other structure of this formula, so none was compared.", "Thorium has no stable isotope, so this crystal is radioactive."], "caution": "Some of these results are doubtful; see the notes after them.", "structure": {"cell": {"a": 20.926, "b": 4.598, "c": 9.696, "beta": 96.55}, "sites": [["Cs", "2a", 0, 0, 0], ["Cs", "4i", 0.318, 0, 0.6669], ["Cs", "4i", 0.3473, 0, 0.1775], ["Th", "2c", 0, 0, 0.5], ["Se", "4i", 0.1372, 0, 0.565], ["Se", "4i", 0.4895, 0, 0.7003]], "relaxed_in": "r²SCAN+rVV10", "before_relaxation": {"source": "a calculated one from the Alexandria database", "space_group": "C2/m", "cell": {"a": 21.517, "b": 4.668, "c": 10.001, "beta": 99.49}, "sites": [["Cs", "2a", 0, 0, 0], ["Cs", "4i", 0.3259, 0, 0.6591], ["Cs", "4i", 0.3432, 0, 0.1847], ["Th", "2c", 0, 0, 0.5], ["Se", "4i", 0.1357, 0, 0.5638], ["Se", "4i", 0.4943, 0, 0.6955]]}}, "values": {"formation_energy_eV_per_atom": -1.427, "energy_above_hull_meV_per_atom": 88, "cohesive_energy_eV_per_atom": 3.53, "band_gap_eV": 0.0, "states_at_fermi_level_per_eV_per_atom": 0.2, "unenhanced_sommerfeld_coefficient_mJ_per_K2_per_mol_of_atoms": 0.47, "density_g_per_cm3": 4.34, "volume_Å3_per_atom": 46.34, "magnetic_order": "ferromagnetic", "kind_of_order_is_decided_in_this_method": false, "net_moment_μB_per_formula_unit": 0.78, "formation_energy_with_spin_orbit_eV_per_atom": -1.427, "band_gap_with_spin_orbit_eV": 0.0, "states_at_fermi_level_with_spin_orbit_per_eV_per_atom": 0.19, "dimensions_of_bonding": 3, "is_polar": false, "nearest_neighbours_Å": {"Th–Se": 2.87, "Cs–Se": 3.38}, "neighbours": {"Cs1": "4 Se at 3.69 Å [CsSe₄ square, angles 77 to 103°]", "Cs2": "4 Se (2 at 3.42, 1 at 3.57 and 1 at 3.80 Å) [CsSe₄, all to one side, with angles of 73, 84, 100 and 170°]", "Cs3": "3 Se (2 at 3.38 and 1 at 3.48 Å) [CsSe₃, with angles of 75 and 86°]", "Th": "6 Se (2 at 2.87 and 4 at 3.03 Å) [ThSe₆ octahedron, angles 81 to 99°]", "Se1": "1 Th at 2.87 Å and 5 Cs (2 at 3.38, 2 at 3.42 and 1 at 3.80 Å)", "Se2": "2 Th at 3.03 Å (99° apart) and 4 Cs (1 at 3.48, 1 at 3.57 and 2 at 3.69 Å)"}, "lowest_mixture_of_other_formulas": [{"formula": "Cs2Se", "space_group": "Pnma", "share_of_atoms": 0.6, "formation_energy_eV_per_atom": -1.319, "structure_is_from": "the Materials Project"}, {"formula": "Cs2ThSe3", "space_group": "C2/m", "share_of_atoms": 0.24, "formation_energy_eV_per_atom": -1.822, "structure_is_from": "Alexandria"}, {"formula": "CsTh3Se4", "space_group": "P6_3/mmc", "share_of_atoms": 0.16, "formation_energy_eV_per_atom": -1.79, "structure_is_by_analogy": true}], "energy_above_that_mixture_meV_per_atom": 88}, "notes_on_the_results": {"notes": ["DFT reaches this structure both by itself and after a learned potential has taken the relaxation's first steps. No distortion of lower symmetry was looked for, except any that an order of spins or orbitals brings, so the crystal may be unstable against one.", "Through its 6 Se, Th shares edges with 2 Th. That count leaves out Cs.", "The magnetic order is undecided, since no order with opposed spins was tried. DFT often gives a metal weak moments that the real one lacks, so this one's may not be real.", "It has no gap, as the valence and conduction bands overlap, by at least 0.62 eV.", "With spin–orbit coupling it has no gap, as the valence and conduction bands, of both spins together, overlap by at least 0.62 eV. Without it there is none, as they overlap by at least 0.62 eV. The two overlaps come from different k-points, so a change in them needn't all be the coupling's."], "on_the_method": {"known_error": "On compounds with a large volume per atom in our tests, it missed measured formation enthalpies by 0.06 eV per atom and volumes by 1.7% on average. Its competing phases and elements may have used any of our builds. Put on one zero, their energies agreed within 0.13 meV per atom in nine of ten, but about one magnetic run in fifty ended in another state."}}, "run_times": {"relaxation_and_ground_state": ["The learned potential PET-MAD, first guess at the structure, which DFT may not use (10 atoms): 12 s on 4 vCPUs (AMD EPYC).", "Our DFT code, r²SCAN+rVV10 single point, 2 runs (10 atoms, 25 k-points, spin-polarised): 32 to 41 s each on 4 vCPUs (Intel Xeon).", "Our DFT code, r²SCAN+rVV10 single point, 3 runs (10 atoms, 80 k-points, light settings): from 11 s to 23 s (spin-polarised) on 16 vCPUs (Intel Xeon), summing to 45 s.", "Our DFT code, r²SCAN+rVV10 relaxation, 4 runs (10 atoms): from 25 s (36 k-points, spin-polarised, 5 steps) to 99 s (96 k-points, spin-polarised, 11 steps) on 16 vCPUs (Intel Xeon), summing to 3.1 min.", "Our DFT code, r²SCAN+rVV10 single point with band energies, 3 runs (10 atoms, 225 k-points, spin-polarised): from 41 s (bands at 30 k-points) to 64 s (bands at 177 k-points) on 16 vCPUs (Intel Xeon), summing to 2.7 min.", "Our DFT code, r²SCAN+rVV10 single point with density of states (10 atoms, 60 k-points, 480-point k-mesh for the density of states, spin-polarised): 28 s on 16 vCPUs (Intel Xeon).", "Our DFT code, r²SCAN+rVV10+SOC single point with density of states (10 atoms, 60 k-points, 480-point k-mesh for the density of states): 2.5 min on 16 vCPUs (Intel Xeon).", "Our DFT code, r²SCAN+rVV10+SOC single point with band energies (10 atoms, 60 k-points, bands at 18 k-points): 52 s on 16 vCPUs (Intel Xeon).", "Together these used 2.9 vCPU-hours."]}}